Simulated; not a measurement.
{"formula": "Mn3OCl5", "space_group": "P-1", "property": "relaxed structure and formation energy", "method": {"name": "r²SCAN+U+rVV10 (U = 1.7 eV on Mn)", "program": "dft", "known_error": "On oxides and halides with a U in our tests, it missed measured formation enthalpies by 0.03 eV per atom and volumes by 2% on average. Its competing phases and elements may have used any of our builds. Put on one zero, their energies agreed within 0.13 meV per atom in nine of ten, but about one magnetic run in fifty ended in another state."}, "notes": ["DFT took every step of the relaxation. No distortion of lower symmetry was looked for, except any that an order of spins or orbitals brings, so the crystal may be unstable against one.", "The hull is built from a list of measured and predicted phases of these elements, in the same method. Most of those were relaxed by a learned potential and then loosely by DFT, which in a few left the potential's cell as it was.", "The energies of the metals with a U, and of O₂, F₂ and Cl₂, each have a shift that is fitted to measured formation enthalpies.", "A label such as Mn1 counts that element's sites, in the structure's order.", "The formation energy is relative to Mn's fitted energy, O₂'s fitted energy and Cl₂'s fitted energy.", "Its gap is called direct or indirect in the zone of the magnetic cell, which is twice as large as the crystal's primitive cell and folds its bands.", "In our tests on five chlorides and bromides, the gap in r²SCAN with a U was up to 1.5 eV too narrow.", "r²SCAN+U+rVV10 can choose the wrong magnetic order, or give one to a crystal that really has none."], "caution": "Some of these results are doubtful; see the notes after them.", "values": {"formation_energy_eV_per_atom": -1.555, "energy_above_hull_meV_per_atom": 116, "band_gap_eV": 0.81, "gap_is_direct": false, "least_direct_gap_eV": 0.83, "density_g_per_cm3": 3.19, "volume_Å3_per_atom": 20.74, "magnetic_order": "antiferromagnetic", "kind_of_order_is_decided_in_this_method": false, "net_moment_μB_per_formula_unit": 0.0, "dimensions_of_bonding": 2, "is_polar": false, "nearest_neighbours_Å": {"Mn–O": 1.94, "Mn–Cl": 2.42}, "neighbours": {"Mn1 and Mn2": "2 O at 1.94 Å (180° apart) and 4 Cl at 2.42 to 2.62 Å [MnO₂Cl₄ octahedron, angles 77 to 103°]", "Mn3": "1 O at 2.11 Å and 5 Cl at 2.48 to 2.85 Å [MnOCl₅ octahedron, uneven bonds, angles 78 to 120°]", "Mn4": "6 Cl at 2.43 to 2.53 Å [MnCl₆ octahedron, angles 82 to 96°]", "O": "3 Mn (2 at 1.94 and 1 at 2.11 Å)", "Cl1, Cl2 and Cl3": "3 Mn at 2.42 to 2.56 Å", "Cl4": "3 Mn (1 at 2.52, 1 at 2.58 and 1 at 2.62 Å)", "Cl5": "3 Mn (1 at 2.43, 1 at 2.48 and 1 at 2.85 Å, the nearest two 86° apart)"}, "shortest_distances_of_other_pairs_Å": {"Mn–Mn": 3.23}, "lowest_mixture_of_other_formulas": [{"formula": "MnCl2", "space_group": "R-3m", "share_of_atoms": 0.833, "formation_energy_eV_per_atom": -1.635, "structure_is_from": "the Materials Project"}, {"formula": "MnO2", "space_group": "P4_2/mnm", "share_of_atoms": 0.167, "formation_energy_eV_per_atom": -1.849, "structure_is_from": "the Materials Project"}], "energy_above_that_mixture_meV_per_atom": 116}, "structure": {"cell": {"a": 7.192, "b": 6.784, "c": 8.084, "alpha": 102.67, "beta": 103.9, "gamma": 89.25}, "sites": [["Mn", "1a", 0, 0, 0], ["Mn", "1c", 0, 0.5, 0], ["Mn", "2i", 0.3193, 0.3242, 0.2792], ["Mn", "2i", 0.3423, 0.8281, 0.3394], ["O", "2i", 0.134, 0.2554, 0.027], ["Cl", "2i", 0.0688, 0.5878, 0.3165], ["Cl", "2i", 0.0755, 0.0756, 0.3162], ["Cl", "2i", 0.4172, 0.9173, 0.6693], ["Cl", "2i", 0.277, 0.7446, 0.0105], ["Cl", "2i", 0.4121, 0.4222, 0.6513]], "relaxed_in": "r²SCAN+U+rVV10 (U = 1.7 eV on Mn)", "before_relaxation": {"source": "a calculated one from the Alexandria database", "space_group": "P-1", "cell": {"a": 6.98, "b": 7.188, "c": 9.513, "alpha": 95.06, "beta": 95.12, "gamma": 106.69}, "sites": [["Mn", "1a", 0, 0, 0], ["Mn", "1c", 0, 0.5, 0], ["Mn", "2i", 0.3656, 0.3939, 0.1481], ["Mn", "2i", 0.3933, 0.8255, 0.36], ["O", "2i", 0.102, 0.2767, 0.0059], ["Cl", "2i", 0.0829, 0.5481, 0.2575], ["Cl", "2i", 0.2025, 0.0474, 0.2214], ["Cl", "2i", 0.3125, 0.8806, 0.6005], ["Cl", "2i", 0.3886, 0.7028, 0.0007], ["Cl", "2i", 0.4061, 0.4016, 0.6603]]}}, "notes_on_the_results": {"notes": ["The crystal's relaxation moved far from the starting structure.", "Through their 2 O and 4 Cl, Mn1 and Mn2 each share edges with 6 Mn. Through its 1 O and 5 Cl, Mn3 shares edges with 6 Mn. Through its 6 Cl, Mn4 shares edges with 6 Mn.", "The strongest bonds, judged by their lengths, form layers, and the shortest contact between those is Cl–Cl at 3.53 Å.", "The magnetic order is undecided, since the lowest states are too close to rank with confidence.", "Occupations of the d shells' natural orbitals, out of 1 for each spin, with U = 1.7 eV on Mn: Mn1, majority 1.00 × 2, 0.99 × 2, 0.56 and minority 0.23, 0.13, 0.09, 0.06, 0.03; Mn2, majority 1.00 × 2, 0.99 × 2, 0.56 and minority 0.23, 0.13, 0.09, 0.07, 0.03; Mn3, majority 1.00 × 3, 0.99 × 2 and minority 0.10, 0.09, 0.04, 0.03, 0.02; Mn4, majority 1.00 × 3, 0.99 × 2 and minority 0.11, 0.10, 0.03 × 3.", "The electrons with a U may settle in several states, and this is the lowest that a search found in this cell."]}, "run_times": {"relaxation_and_ground_state": ["The learned potential PET-OMat, first guess at the structure, which DFT may not use (18 atoms): 12 s on 4 vCPUs (AMD EPYC).", "r²SCAN+U+rVV10 single point, 119 runs (spin-polarised): from 6 s (18 atoms, 24 k-points) to 77 s (36 atoms, 32 k-points, light settings) on 16 vCPUs, summing to 53 min.", "r²SCAN+U+rVV10 search for the lowest filling of the orbitals, 2 runs (18 atoms, spin-polarised, light settings): 2.8 min (6 k-points) and 3.3 min (8 k-points) on 4 vCPUs (Intel Xeon).", "r²SCAN+U+rVV10 search for the lowest filling of the orbitals, 2 runs (36 atoms, spin-polarised, light settings): 30 s (4 k-points) and 40 s (9 k-points) on 16 vCPUs (Intel Xeon).", "r²SCAN+U+rVV10 relaxation, 21 runs (spin-polarised): from 16 s (18 atoms, 36 k-points, 2 steps) to 4.9 min (36 atoms, 32 k-points, 7 steps) on 16 vCPUs, summing to 28 min.", "r²SCAN+U+rVV10 single point with band energies, 2 runs (36 atoms, 64 k-points, spin-polarised): 2.2 min (bands at 139 k-points) and 5.3 min (bands at 52 k-points) on 16 vCPUs (Intel Xeon).", "Together these used 25 vCPU-hours."]}}